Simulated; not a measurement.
{"series": "Ions by the loss of H from ZrH2Fₙ, in the gas", "what_changes": "the number of F ligands, n", "about": "These values are gathered from the members' own records, and the series may have further members that aren't given here. A pair of members is compared in the methods that have both. The methods disagree on it if two put it in opposite orders, each by more than any stated margin, and it's otherwise too close to tell if one is within that margin. Signs are counted likewise. A percentage is null where the mean size is within the margin. Agreement between methods doesn't show that they're right.", "quantities": [{"quantity": "the threshold at 0 K of dissociative attachment, with the electron on what is lost, in eV", "methods_and_checks": ["A threshold is the least energy that an electron has to bring for the parts at rest, with no barrier or resonance calculated, and a negative one means that the step gives out energy. Single points in PySCF, in a triple-zeta basis with diffuse functions (quadruple zeta for CCSD(T)), on ωB97X-D3(BJ) structures, with a shared spin–orbit shift and, unless the value is vertical, zero-point energy. A member may never have been made. Each ion has the lowest form that any start reached. Other isomers weren't searched for, and may lie lower. Thresholds of attachment aren't checked against measurements."], "members": [{"member": "e⁻ + ZrH2 → ZrH + H⁻", "note": "The doublet of ZrH lies too close to its quartet to be sure of its spin.", "ωB97M-V": 2.29, "PBE0-D3(BJ)": 2.28, "r²SCAN-D4": 2.19, "B2GP-PLYP-D3(BJ)": 2.48, "CCSD(T)": 2.35}, {"member": "e⁻ + ZrH2F → ZrHF + H⁻", "ωB97M-V": 2.42, "PBE0-D3(BJ)": 2.43, "r²SCAN-D4": 2.37, "B2GP-PLYP-D3(BJ)": 2.61, "CCSD(T)": 2.48}, {"member": "e⁻ + ZrH2F2 → ZrHF2 + H⁻", "ωB97M-V": 2.39, "PBE0-D3(BJ)": 2.43, "r²SCAN-D4": 2.38, "B2GP-PLYP-D3(BJ)": 2.55, "CCSD(T)": 2.43}], "agreement": {"margin": 0.05, "all methods": {"on_each_member's_sign": {"agree": 3, "disagree": 0}, "on_each_pair's_order": {"agree": 2, "disagree": 0, "too_close_to_tell": 1}}, "PBE0-D3(BJ) against ωB97M-V": {"on_each_member's_sign": {"agree": 3, "disagree": 0}, "on_each_pair's_order": {"agree": 2, "disagree": 0, "too_close_to_tell": 1}, "mean_difference": 0.0133, "mean_absolute_difference_as_percent_of_the_mean_size": 0.8, "mean_absolute_difference_in_changes_between_members_as_percent_of_their_mean_size": 38.5}, "r²SCAN-D4 against ωB97M-V": {"on_each_member's_sign": {"agree": 3, "disagree": 0}, "on_each_pair's_order": {"agree": 2, "disagree": 0, "too_close_to_tell": 1}, "mean_difference": -0.0533, "mean_absolute_difference_as_percent_of_the_mean_size": 2.3, "mean_absolute_difference_in_changes_between_members_as_percent_of_their_mean_size": 69.2}, "B2GP-PLYP-D3(BJ) against ωB97M-V": {"on_each_member's_sign": {"agree": 3, "disagree": 0}, "on_each_pair's_order": {"agree": 2, "disagree": 0, "too_close_to_tell": 1}, "mean_difference": 0.18, "mean_absolute_difference_as_percent_of_the_mean_size": 7.6, "mean_absolute_difference_in_changes_between_members_as_percent_of_their_mean_size": 23.1}, "CCSD(T) against ωB97M-V": {"on_each_member's_sign": {"agree": 3, "disagree": 0}, "on_each_pair's_order": {"agree": 2, "disagree": 0, "too_close_to_tell": 1}, "mean_difference": 0.0533, "mean_absolute_difference_as_percent_of_the_mean_size": 2.3, "mean_absolute_difference_in_changes_between_members_as_percent_of_their_mean_size": 15.4}}}, {"quantity": "the threshold at 0 K of dissociative ionisation, in eV", "methods_and_checks": ["A threshold is the least energy that an electron has to bring for the parts at rest, with no barrier or resonance calculated, and a negative one means that the step gives out energy. Single points in PySCF, in a triple-zeta basis with diffuse functions (quadruple zeta for CCSD(T)), on ωB97X-D3(BJ) structures, with a shared spin–orbit shift and, unless the value is vertical, zero-point energy. A member may never have been made. Each ion has the lowest form that any start reached. Other isomers weren't searched for, and may lie lower. The check that follows covers only the members that are marked as within it. On 16 measured thresholds of dissociative ionisation (of halomethanes, three hydrides and three carbonyls), ωB97M-V is off by a mean of 0.25 eV (2.1%), which passes the limit of 3% that was set beforehand, as do its trends."], "members": [{"member": "e⁻ + ZrH2 → ZrH⁺ + H + 2 e⁻", "ωB97M-V": 9.47, "PBE0-D3(BJ)": 9.52, "r²SCAN-D4": 9.67, "B2GP-PLYP-D3(BJ)": 9.5, "CCSD(T)": 9.63}, {"member": "e⁻ + ZrH2F → ZrHF⁺ + H + 2 e⁻", "ωB97M-V": 10.12, "PBE0-D3(BJ)": 10.09, "r²SCAN-D4": 10.18, "B2GP-PLYP-D3(BJ)": 10.14, "CCSD(T)": 10.24}, {"member": "e⁻ + ZrH2F2 → ZrHF2⁺ + H + 2 e⁻", "ωB97M-V": 10.84, "PBE0-D3(BJ)": 10.73, "r²SCAN-D4": 10.73, "B2GP-PLYP-D3(BJ)": 10.79, "CCSD(T)": 10.87}], "agreement": {"margin": 0.05, "all methods": {"on_each_member's_sign": {"agree": 3, "disagree": 0}, "on_each_pair's_order": {"agree": 3, "disagree": 0}}, "PBE0-D3(BJ) against ωB97M-V": {"on_each_member's_sign": {"agree": 3, "disagree": 0}, "on_each_pair's_order": {"agree": 3, "disagree": 0}, "mean_difference": -0.03, "mean_absolute_difference_as_percent_of_the_mean_size": 0.6, "mean_absolute_difference_in_changes_between_members_as_percent_of_their_mean_size": 11.7}, "r²SCAN-D4 against ωB97M-V": {"on_each_member's_sign": {"agree": 3, "disagree": 0}, "on_each_pair's_order": {"agree": 3, "disagree": 0}, "mean_difference": 0.05, "mean_absolute_difference_as_percent_of_the_mean_size": 1.2, "mean_absolute_difference_in_changes_between_members_as_percent_of_their_mean_size": 22.6}, "B2GP-PLYP-D3(BJ) against ωB97M-V": {"on_each_member's_sign": {"agree": 3, "disagree": 0}, "on_each_pair's_order": {"agree": 3, "disagree": 0}, "mean_difference": 0.0, "mean_absolute_difference_as_percent_of_the_mean_size": 0.3, "mean_absolute_difference_in_changes_between_members_as_percent_of_their_mean_size": 5.8}, "CCSD(T) against ωB97M-V": {"on_each_member's_sign": {"agree": 3, "disagree": 0}, "on_each_pair's_order": {"agree": 3, "disagree": 0}, "mean_difference": 0.103, "mean_absolute_difference_as_percent_of_the_mean_size": 1.0, "mean_absolute_difference_in_changes_between_members_as_percent_of_their_mean_size": 9.5}}}, {"quantity": "the threshold at 0 K of dissociative attachment, with the electron on what remains, in eV", "methods_and_checks": ["A threshold is the least energy that an electron has to bring for the parts at rest, with no barrier or resonance calculated, and a negative one means that the step gives out energy. Single points in PySCF, in a triple-zeta basis with diffuse functions (quadruple zeta for CCSD(T)), on ωB97X-D3(BJ) structures, with a shared spin–orbit shift and, unless the value is vertical, zero-point energy. A member may never have been made. Each ion has the lowest form that any start reached. Other isomers weren't searched for, and may lie lower. Thresholds of attachment aren't checked against measurements."], "members": [{"member": "e⁻ + ZrH2 → ZrH⁻ + H", "note": "In the reference determinant of B2GP-PLYP-D3(BJ), ZrH⁻ is a mixture of spins (⟨S²⟩ is 2.27, against 2.00 for a pure triplet), which makes B2GP-PLYP-D3(BJ) less sure.", "ωB97M-V": 2.3, "PBE0-D3(BJ)": 2.25, "r²SCAN-D4": 2.26, "B2GP-PLYP-D3(BJ)": 2.3, "CCSD(T)": 2.13}, {"member": "e⁻ + ZrH2F → ZrHF⁻ + H", "note": "In the reference determinant of CCSD(T), ZrHF⁻ is a mixture of spins (⟨S²⟩ is 0.93, against 0.75 for a pure doublet), which makes CCSD(T) and B2GP-PLYP-D3(BJ) less sure.", "ωB97M-V": 2.35, "PBE0-D3(BJ)": 2.26, "r²SCAN-D4": 2.3, "B2GP-PLYP-D3(BJ)": 2.37, "CCSD(T)": 2.22}, {"member": "e⁻ + ZrH2F2 → ZrHF2⁻ + H", "ωB97M-V": 2.33, "PBE0-D3(BJ)": 2.21, "r²SCAN-D4": 2.2, "B2GP-PLYP-D3(BJ)": 2.25, "CCSD(T)": 2.22}], "agreement": {"margin": 0.05, "all methods": {"on_each_member's_sign": {"agree": 3, "disagree": 0}, "on_each_pair's_order": {"agree": 0, "disagree": 1, "too_close_to_tell": 2}}, "PBE0-D3(BJ) against ωB97M-V": {"on_each_member's_sign": {"agree": 3, "disagree": 0}, "on_each_pair's_order": {"agree": 0, "disagree": 0, "too_close_to_tell": 3}, "mean_difference": -0.0867, "mean_absolute_difference_as_percent_of_the_mean_size": 3.7, "mean_absolute_difference_in_changes_between_members_as_percent_of_their_mean_size": null}, "r²SCAN-D4 against ωB97M-V": {"on_each_member's_sign": {"agree": 3, "disagree": 0}, "on_each_pair's_order": {"agree": 0, "disagree": 0, "too_close_to_tell": 3}, "mean_difference": -0.0733, "mean_absolute_difference_as_percent_of_the_mean_size": 3.2, "mean_absolute_difference_in_changes_between_members_as_percent_of_their_mean_size": null}, "B2GP-PLYP-D3(BJ) against ωB97M-V": {"on_each_member's_sign": {"agree": 3, "disagree": 0}, "on_each_pair's_order": {"agree": 0, "disagree": 0, "too_close_to_tell": 3}, "mean_difference": -0.02, "mean_absolute_difference_as_percent_of_the_mean_size": 1.4, "mean_absolute_difference_in_changes_between_members_as_percent_of_their_mean_size": null}, "CCSD(T) against ωB97M-V": {"on_each_member's_sign": {"agree": 3, "disagree": 0}, "on_each_pair's_order": {"agree": 0, "disagree": 0, "too_close_to_tell": 3}, "mean_difference": -0.137, "mean_absolute_difference_as_percent_of_the_mean_size": 5.9, "mean_absolute_difference_in_changes_between_members_as_percent_of_their_mean_size": null}}}]}